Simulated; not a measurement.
{"material": "amorphous Ta₅₆Ti₃₆Nb₈ oxide", "family": "optical oxide films and glasses", "design": {"base": "Ta", "second": "Nb", "second_percent": 8, "third": "Ti", "third_percent": 36, "fourth": null, "fourth_percent": 0}, "nominal_atomic_percent": {"Nb": 2.41, "O": 69.88, "Ta": 16.87, "Ti": 10.84}, "method": "One cell of this glass, which learned potentials quenched from the melt and DFT then relaxed. One cell's values scatter about the glass's. Springs kept the hot anions from pairing. So fast a quench leaves more disorder than a real glass has, and the composition may really crystallise or unmix. VASP then calculated the cells in r²SCAN+rVV10 at one k-point, without spin. A cell counts as relaxed if no force is over 0.15 eV/Å. A learned potential proposes how the ions follow a strain or a field, and directions in which it slides are pinned. That can leave one cell's modulus a fifth too high. The moduli are Voigt's averages, an upper bound. Neighbours are counted within 1.32 times the cation's usual distance to its three nearest anions, and their means are over the cations. The mean bond length averages each kind of bond's median. The formation energy is from the elements' crystals and molecules, whose runs had their own cutoff and k-meshes, with no correction. The electrons' responses are plain r²SCAN's. The spectrum is of independent electrons on a finer mesh, with the empty bands raised by HSE06's shift. Tauc's line is fitted where α is 30,000 to 200,000 per cm, and no gap is given where it ends well below the cells' lowest transitions. The index is at 633 nm, from ε∞ in a finite field, with that spectrum's dispersion.", "check_against_measurements": {"summary": "Against measurements on dense films and bulk glasses of oxides and oxynitrides, this method's mean error, and its root-mean-square error in a change, were: density 1% low and 5% (45 cases); Young's modulus 18% low and 21% (29 cases); index 1% high and 3% (34 cases); dielectric constant κ 3% low and 37% (76 cases); Tauc gap 13% low and 23% (31 cases, and 1 with no value). Over amorphous materials of all sorts, they were 1% high and 2% for 50 bond lengths, and 1% high and 13% for 53 coordination numbers. No formation energy or thermal conductivity was compared.", "properties": {"density": {"bar": "met", "least_change_taken_as_resolved": "12%"}, "Young's modulus": {"bar": "missed, with an error in a change of 21% (23% among films), against a bar of 11% and 64% for predicting no change", "least_change_taken_as_resolved": "26%"}, "refractive index": {"bar": "missed, with an error in a change of 4.1% among films, against a bar of 3.5% and 19% for predicting no change", "least_change_taken_as_resolved": "7%"}, "dielectric constant κ": {"bar": "missed, with an error in a change of 37% (45% among films), against a bar of 15% and 90% for predicting no change", "least_change_taken_as_resolved": "57%"}, "Tauc gap": {"bar": "missed, with an error in a change of 23%, against a bar of 9% and 39% for predicting no change", "least_change_taken_as_resolved": "26%"}, "mean bond length": {"bar": "missed, with an error in a change of 2.7% among films, against a bar of 2% and 22% for predicting no change", "least_change_taken_as_resolved": "4%"}, "mean coordination number": {"bar": "missed, with an error in a change of 13% (15% among films), against a bar of 10% and 69% for predicting no change", "least_change_taken_as_resolved": "17%"}}}, "atoms_in_the_cell": {"Nb": 2, "O": 67, "Ta": 16, "Ti": 11}, "density_g_per_cm3": 6.184, "youngs_modulus_gpa": 83.702, "mean_coordination": 5.517, "mean_bond_length_angstrom": 1.93, "formation_energy_ev_per_atom": -3.116, "static_dielectric_constant": 22.703, "refractive_index": 2.208, "tauc_gap_ev": 4.416, "bulk_modulus_gpa": 72.677, "shear_modulus_gpa": 31.995, "electronic_dielectric_constant": 4.646, "hse06_gap_between_levels_at_gamma_ev": 4.244, "failures": [], "structure_from_the_learned_potential": {"cubic_cell_side_angstrom": 10.811, "positions_angstrom": {"Nb": [[9.75, 5.405, 4.054], [3.556, 9.466, 2.567]], "O": [[8.986, 6.987, 4.828], [0.491, 9.322, 8.556], [7.442, 5.738, 9.641], [9.191, 7.207, 7.77], [10.297, 4.224, 2.567], [7.966, 2.651, 10.063], [5.641, 3.286, 10.286], [10.222, 9.373, 3.071], [2.011, 9.557, 3.67], [5.167, 2.893, 2.388], [5.162, 6.961, 10.732], [9.718, 1.148, 4.114], [5.497, 10.418, 9.52], [0.647, 3.505, 0.107], [7.104, 6.194, 6.564], [8.246, 4.074, 7.907], [6.952, 8.739, 4.923], [0.223, 8.781, 5.772], [6.887, 1.45, 4.747], [1.781, 6.893, 6.883], [8.017, 10.415, 9.704], [2.207, 7.078, 9.887], [9.977, 5.775, 10.371], [2.52, 2.413, 1.551], [5.467, 9.261, 1.505], [1.666, 5.934, 1.447], [2.869, 4.027, 3.463], [5.496, 10.71, 6.718], [6.514, 8.583, 7.47], [4.134, 6.494, 2.324], [2.667, 0.732, 7.497], [8.119, 7.927, 0.222], [3.232, 9.396, 8.888], [0.392, 5.255, 5.101], [5.48, 5.207, 4.455], [2.768, 2.137, 9.795], [2.13, 0.02, 10.469], [2.862, 8.564, 0.973], [0.66, 0.675, 1.915], [7.914, 9.694, 1.965], [10.764, 4.908, 7.868], [6.999, 7.171, 2.436], [6.399, 0.989, 0.849], [0.079, 8.781, 0.39], [8.7, 9.679, 6.867], [3.593, 4.728, 0.068], [4.758, 7.163, 6.265], [4.774, 2.138, 8.258], [7.069, 4.799, 1.304], [1.556, 3.111, 6.276], [9.876, 6.658, 2.213], [8.046, 2.458, 2.295], [3.277, 9.29, 6.051], [8.626, 4.055, 4.641], [3.862, 0.398, 2.447], [10.307, 1.174, 10.522], [1.925, 1.462, 3.967], [10.007, 1.0, 7.89], [2.42, 6.957, 4.29], [3.457, 4.991, 5.95], [4.791, 8.894, 3.926], [5.228, 4.707, 8.278], [6.195, 3.413, 6.475], [7.266, 1.396, 7.902], [2.536, 4.563, 8.386], [4.071, 1.892, 5.171], [0.723, 0.374, 5.743]], "Ta": [[8.056, 7.828, 6.274], [3.83, 3.658, 9.335], [3.356, 6.536, 0.568], [0.437, 0.086, 3.673], [1.251, 1.631, 0.354], [1.533, 5.022, 6.826], [9.154, 5.576, 8.651], [6.558, 2.947, 1.208], [6.885, 6.49, 0.456], [5.42, 5.333, 6.378], [9.539, 8.425, 1.566], [10.518, 10.159, 7.076], [1.767, 8.912, 9.948], [0.132, 5.037, 1.013], [6.706, 3.134, 8.557], [3.67, 5.574, 3.952]], "Ti": [[3.43, 2.266, 3.035], [3.554, 0.441, 8.968], [8.95, 1.202, 9.382], [6.6, 8.751, 3.006], [1.936, 8.16, 5.574], [8.335, 2.284, 4.035], [6.713, 10.278, 8.162], [5.058, 8.902, 5.929], [2.247, 1.581, 5.867], [6.669, 10.188, 0.389], [5.642, 1.687, 6.043]]}}, "structure_relaxed_by_dft": {"cubic_cell_side_angstrom": 10.791, "positions_angstrom": {"Nb": [[9.718, 5.383, 4.049], [3.553, 9.438, 2.556]], "O": [[8.944, 6.964, 4.816], [0.488, 9.338, 8.532], [7.41, 5.713, 9.614], [9.192, 7.227, 7.768], [10.285, 4.191, 2.578], [7.978, 2.655, 10.059], [5.643, 3.256, 10.263], [10.189, 9.357, 3.046], [1.999, 9.544, 3.648], [5.18, 2.889, 2.409], [5.146, 6.959, 10.685], [9.687, 1.133, 4.138], [5.491, 10.394, 9.497], [0.668, 3.493, 0.102], [7.103, 6.187, 6.584], [8.254, 4.064, 7.878], [6.944, 8.751, 4.913], [0.163, 8.781, 5.743], [6.857, 1.434, 4.762], [1.762, 6.911, 6.885], [8.006, 10.404, 9.686], [2.183, 7.04, 9.86], [9.932, 5.757, 10.376], [2.552, 2.405, 1.544], [5.45, 9.239, 1.51], [1.679, 5.909, 1.462], [2.865, 4.028, 3.461], [5.472, 10.686, 6.717], [6.482, 8.558, 7.449], [4.139, 6.512, 2.325], [2.648, 0.741, 7.5], [8.082, 7.933, 0.193], [3.23, 9.349, 8.854], [0.384, 5.255, 5.103], [5.477, 5.19, 4.44], [2.793, 2.105, 9.783], [2.16, 10.777, 10.473], [2.852, 8.534, 0.956], [0.658, 0.689, 1.911], [7.894, 9.68, 1.954], [10.754, 4.913, 7.872], [7.033, 7.169, 2.43], [6.375, 0.978, 0.844], [0.078, 8.752, 0.38], [8.638, 9.688, 6.887], [3.608, 4.71, 0.069], [4.745, 7.152, 6.2], [4.778, 2.148, 8.196], [7.06, 4.792, 1.303], [1.546, 3.114, 6.255], [9.865, 6.629, 2.214], [8.052, 2.432, 2.297], [3.244, 9.293, 6.016], [8.595, 4.035, 4.649], [3.866, 0.393, 2.471], [10.323, 1.145, 10.48], [1.928, 1.46, 3.958], [9.972, 1.035, 7.849], [2.393, 6.958, 4.271], [3.448, 5.007, 5.946], [4.775, 8.866, 3.922], [5.227, 4.709, 8.267], [6.204, 3.429, 6.457], [7.245, 1.399, 7.883], [2.528, 4.546, 8.373], [4.065, 1.903, 5.171], [0.73, 0.378, 5.732]], "Ta": [[8.048, 7.827, 6.271], [3.837, 3.644, 9.308], [3.348, 6.522, 0.559], [0.439, 0.083, 3.665], [1.285, 1.631, 0.348], [1.531, 5.024, 6.81], [9.137, 5.58, 8.64], [6.564, 2.931, 1.214], [6.863, 6.484, 0.449], [5.427, 5.317, 6.365], [9.51, 8.393, 1.559], [10.48, 10.164, 7.059], [1.75, 8.881, 9.931], [0.137, 5.017, 1.027], [6.714, 3.143, 8.545], [3.665, 5.58, 3.948]], "Ti": [[3.438, 2.267, 3.046], [3.56, 0.4, 8.951], [8.953, 1.204, 9.372], [6.601, 8.744, 3.01], [1.898, 8.153, 5.558], [8.307, 2.269, 4.051], [6.722, 10.25, 8.129], [5.026, 8.889, 5.908], [2.239, 1.578, 5.863], [6.65, 10.159, 0.375], [5.622, 1.695, 6.07]]}}, "run_times": ["melt and quench on the learned potential PET-MAD-S 1.6 (with VASP's single points, to correct its pressure), 6 runs (96 to 103 atoms): 3,546 to 10,393 s each on 4 vCPUs (AMD EPYC, Intel Xeon).", "r²SCAN+rVV10 relaxation in VASP, 6 runs (96 to 103 atoms): 399 to 3,078 s each on 16 vCPUs (AMD EPYC, Intel Xeon).", "r²SCAN response to a field in VASP, 4 runs (96 to 103 atoms): 2,016 to 2,993 s each on 16 vCPUs (AMD EPYC).", "r²SCAN+rVV10 force constants in VASP, 4 runs (96 to 103 atoms): 631 to 1,153 s each on 16 vCPUs (AMD EPYC).", "r²SCAN+rVV10 elastic constants in VASP, 6 runs (96 to 103 atoms): 1,000 to 1,736 s each on 16 vCPUs (AMD EPYC, Intel Xeon).", "HSE06 levels in VASP, 4 runs (96 to 103 atoms): 230 to 369 s each on 16 vCPUs (AMD EPYC, Intel Xeon).", "r²SCAN optical spectrum in VASP, 4 runs (96 to 103 atoms): 664 to 1,713 s each on 16 vCPUs (AMD EPYC, Intel Xeon).", "r²SCAN response to a field in VASP (again, by damped steps, as the Born charges had missed their sum rule) (103 atoms): 5,090 s on 16 vCPUs (AMD EPYC)."]}